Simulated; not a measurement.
{"formula": "NaBaSbS3", "space_group": "P2_1/c", "property": "electronic permittivity and Born charges", "method": {"name": "HSE06 perturbation theory, with the ions held, on the structure from r²SCAN+rVV10", "program": "dft", "known_error": "In our tests of HSE06 on 19 crystals without moments, the electronic permittivity was typically 2% from the measured one, and at worst 35% too low."}, "notes": ["The indices and the reflectance, at normal incidence, hold well below the gap and above the vibrations, and the polarisability is by Clausius and Mossotti's relation. A single permittivity is a mean over directions, and the single index and the reflectance follow from the mean electronic permittivity. The principal indices are listed lowest first, and the birefringence is their spread.", "Tensors have x along a and y in the plane of a and b, and a Born tensor is that of the atom at its site's listed position, with a row for each direction of the field. An element's sites are numbered in the structure's order.", "The structure's stability wasn't tested in HSE06.", "The values leave out spin–orbit coupling.", "The remaining notes are on the crystal's structure and ground state.", "The gap in r²SCAN+rVV10 is typically 20 to 30% too narrow, by our tests."], "values": {"electronic_permittivity": 5.01, "refractive_index": 2.24, "principal_refractive_indices": [2.164, 2.24, 2.308], "birefringence": 0.144, "reflectance_below_the_gap": 0.146, "electronic_polarisability_Å3_per_formula_unit": 22.1, "electronic_permittivity_tensor": [[5.18, 0, 0.27], [0, 5.02, 0], [0.27, 0, 4.83]], "born_charges_e": [{"site": "Na", "mean": 1.21, "tensor": [[1.17, 0.02, -0.05], [0, 1.4, -0.01], [-0.02, -0.01, 1.06]]}, {"site": "Ba", "mean": 2.65, "tensor": [[2.79, 0.09, 0.09], [-0.12, 2.33, 0.11], [-0.01, 0, 2.84]]}, {"site": "Sb", "mean": 2.26, "tensor": [[2.09, 0.09, 0.64], [0.32, 2.69, -0.14], [0.65, -0.03, 1.99]]}, {"site": "S1", "mean": -2.06, "tensor": [[-1.78, -0.12, -0.16], [0.11, -2.37, -0.86], [-0.01, -0.48, -2.04]]}, {"site": "S2", "mean": -2.0, "tensor": [[-1.24, -0.38, -0.21], [-0.15, -2.49, -0.53], [0.03, -0.45, -2.27]]}, {"site": "S3", "mean": -2.06, "tensor": [[-3.04, -0.06, -0.32], [0.03, -1.56, -0.08], [-0.64, -0.04, -1.59]]}]}, "structure": {"cell": {"a": 6.059, "b": 14.215, "c": 7.785, "beta": 105.29}, "sites": [["Na", "4e", 0.2471, 0.2098, 0.0674], ["Ba", "4e", 0.3319, 0.5816, 0.7266], ["Sb", "4e", 0.127, 0.5976, 0.1656], ["S", "4e", 0.1946, 0.0421, 0.8581], ["S", "4e", 0.2414, 0.7175, 0.3924], ["S", "4e", 0.2866, 0.1199, 0.3901]], "relaxed_in": "r²SCAN+rVV10", "starting_structure": "a measured one from the Crystallography Open Database"}, "ground_state": {"method": "r²SCAN+rVV10", "program": "dft", "energy_above_hull_meV_per_atom": 0, "magnetic_order": "none"}, "run_times": {"this_property": ["HSE06 single point (24 atoms, 8 k-points): 46 s on 16 vCPUs (Intel Xeon).", "HSE06 DFPT permittivity and Born charges with their ground state (24 atoms, 8 k-points, further k-points of its own for the field's response): 3.4 min on 32 vCPUs (Intel Xeon).", "Together these used 2.0 vCPU-hours."]}}